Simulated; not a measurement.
{"formula": "Lu2Ni12P7", "space_group": "P-6", "property": "optical response and colour of a metal", "method": {"name": "r²SCAN", "program": "dft", "known_error": "In our tests on 21 metals, its reflectance near 633 nm missed the measured one by 4 percentage points in the median, but by 19 to 28 in copper, TiN and AuAl₂, and in an earlier test by 38 in VN."}, "notes": ["The spectrum is that of independent particles, without local fields or spin–orbit coupling. The free electrons' damping isn't calculated, but taken as 0.1 eV. The transitions between bands are smeared by 0.1 eV, and their lifetimes, which would smooth peaks and dips, are left out.", "A reflectance is a flat surface's at normal incidence, and the colour is that of its mirror reflection in daylight. They and ε are means over polarisations. The film is free-standing and has that mean ε, and the sunlight is AM1.5G. The sphere is far smaller than the wavelength, and a value for a range is a mean over photon energy.", "The lowest plasmon is taken as the first energy at which ε₁ rises through zero with an ε₂ under 2, or under 5 if that zero is sharp. The strongest peak of energy loss can lie far higher. Over 8 eV ε₁ often grazes zero, so the plasmon can be many eV wide, and another zero could have counted. Its energy hasn't been tested against measurement."], "values": {"unscreened_plasma_energy_of_free_electrons_eV": 1.91, "least_unscreened_plasma_energy_over_polarisations_eV": 1.2, "polarisation_of_plasmon_and_onset": "along c", "lowest_plasmon_eV": 20.29, "interband_onset_eV": null, "reflectance_percent": {"450 nm": 40, "550 nm": 46, "633 nm": 49, "650 nm": 49}, "permittivity_at_633_nm": {"ε1": -0.13, "ε2": 14}, "interband_ε2": {"0.5 eV": 92, "0.75 eV": 47, "1 eV": 40, "1.25 eV": 28, "1.5 eV": 20, "2 eV": 14, "3 eV": 11, "5 eV": 7.2}, "plasmonic_quality_−ε1/ε2_at_633_nm": 0.01, "colour_CIELAB": {"L*": 73, "a*": 1, "b*": 6, "C*": 6}, "sunlight_absorbed_by_an_opaque_piece_percent": 46, "daylight_through_a_10_nm_film_percent": 33, "width_of_hyperbolic_range_eV": 0.0, "absorption_of_a_small_sphere_in_water_um2_per_um3": {"400 to 700 nm": 18, "700 to 1350 nm": 6.3}, "mean_interband_ε2_from_800_to_2500_nm": 41}, "structure": {"cell": {"a": 8.949, "c": 3.627}, "sites": [["Lu", "1a", 0, 0, 0], ["Lu", "1d", "1/3", "2/3", 0.5], ["Ni", "3j", 0.1008, 0.3954, 0], ["Ni", "3j", 0.3916, 0.2114, 0], ["Ni", "3k", 0.0489, 0.7657, 0.5], ["Ni", "3k", 0.5444, 0.1178, 0.5], ["P", "1e", "2/3", "1/3", 0], ["P", "3j", 0.0761, 0.6283, 0], ["P", "3k", 0.2597, 0.0394, 0.5]], "relaxed_in": "r²SCAN", "starting_structure": "a calculated one from the Materials Project"}, "ground_state": {"method": "r²SCAN", "program": "dft", "energy_above_hull_meV_per_atom": 0, "magnetic_order": "none"}, "notes_on_the_results": {"notes": ["The free electrons' plasma energy is 1.91 eV (1.2 across c and 2.8 along c). The plasmon is given for light polarised along c, where the crystal conducts best. That polarisation's ε₁ first rises through zero at 1.56 eV, but with an ε₂ of 13 that is too damped to count as a plasmon. The lowest zero that is sharp, or has little loss, is the plasmon at 20.29 eV.", "Up to 8 eV, the mean ε₂ of the transitions between bands has a local peak of 8.3 at 6.2 eV. For light polarised along c, the ε₂ of the transitions between bands is already over 1 at 0.3 eV, the lowest energy that is looked at, so no onset is given. A clear window, in which it stays under 1 just above the plasmon, is looked for only where the plasmon lies under 5 eV.", "At 633 nm, by axis, ε is −1.9 + 15i across c and 3.5 + 13i along c. Depending on the polarisation, it reflects 52% across c and 42% along c, a contrast of 10 points.", "The absorption of a small sphere of it in water has no strong, clear peak between 0.5 and 5 eV, but rises to 54 μm² per μm³ by 5 eV. The sphere's plasmon needs ε₁ near −3.5 and a small ε₂.", "From 1.56 eV to 2.35 eV, ε₁ is negative for one polarisation and positive for another, and that is the widest of several such stretches. But to count as hyperbolic it has to be larger in size than ε₂ in both, and no such range is 0.05 eV wide. Within that stretch it comes nearest at 1.86 eV, where ε is −3.3 + 17i across c and 2.4 + 12i along c."]}, "run_times": {"this_property": ["r²SCAN single point with independent-particle optics (21 atoms, 300 k-points, 304 bands, k·p interpolation between the k-points): 88 s on 16 vCPUs (AMD EPYC)."]}}